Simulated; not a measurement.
{"formula": "BaMo(BO3)2", "space_group": "P-1", "property": "orbital make-up of the electronic states", "method": {"name": "r²SCAN+U (U = 2.7 eV on Mo), with Löwdin's projections of the states", "program": "our DFT code", "known_error": "In our tests on eleven compounds of Cr to Ni, VASP's U, which acts on other orbitals than our DFT code's, gave the d states 1 to 9 points more of the valence edge, in one made the lowest empty state another band's, and moved the d states' centre up by up to 0.4 eV and the anion's p down by up to 0.6 in the five where those were compared, while another choice of orbitals often changes a share by 10 to 60% of itself."}, "notes": ["Our DFT code projects the states on free atoms' orbitals, made orthogonal by Löwdin's method, and our own script averages over energy, so counts and shares are approximate.", "A shell's centre is the mean energy of the middle 80% of its filled states, over all its element's atoms, and its marks are the means around their 10% and 90% points. Its count includes its share of the bonds, so a formally empty shell has one too.", "What a shell has below the lowest energy that is counted, as in the 2s bands of N, O and F, is left out, so its count can be short.", "Energies are from the valence-band top, and states are counted down to −12 eV, or −17 for Ba 5p. A shell may have gaps between its marks, so its centre is a mean and needn't be a level. Weight in a distant band can pull a mark far out, and the centre too.", "The U lowers the filled states of the shell that it acts on and raises the empty ones, so these figures depend on its size.", "The shares of the highest filled and the lowest empty state are means over any states that are degenerate with them. Those within 0.3 eV can differ, since a flatter band nearby can outweigh that state.", "The rest of the states lies in shells that aren't named, such as most elements' outer s, or in no orbital, as between the atoms. Most metals' empty p shells aren't projected on, so their neighbours' counts and shares take in part of that weight.", "The empty d shell of Ba is projected on for the shares, and not for the counts.", "The d shell of Ba is wide enough to take in part of the neighbours' states, so its weight in the filled states can be too high.", "These states are calculated without spin–orbit coupling, which would split Ba 5p.", "The remaining notes are on the crystal's structure and ground state.", "The gap in r²SCAN+U may be too narrow, but a U on Mo or W can also open a gap in a crystal that is really a metal.", "r²SCAN+U can choose the wrong magnetic order, or give one to a crystal that really has none.", "With a U, an order of the d orbitals can distort a crystal far more than it really does."], "caution": "The crystal's structure or ground state is in some doubt; see the notes after the results.", "values": {"filled_shells": {"Ba 5p": {"electrons_per_atom": 5.9, "centre_eV": -11.54, "lower_mark_eV": -11.6, "upper_mark_eV": -10.5}, "Mo 4d": {"electrons_per_atom": 3.7, "centre_eV": -3.73, "lower_mark_eV": -7.4, "upper_mark_eV": -0.1}, "B 2p": {"electrons_per_atom": 1.0, "centre_eV": -5.58, "lower_mark_eV": -7.0, "upper_mark_eV": -3.4}, "O 2p": {"electrons_per_atom": 5.0, "centre_eV": -3.96, "lower_mark_eV": -7.1, "upper_mark_eV": -1.7}}, "shares_within_0.3_eV_of_the_valence_band_top_percent": {"Mo 4d": 50, "O 2p": 43, "B 2p": 2, "Ba 5d": 1, "the rest": 3}, "shares_within_0.3_eV_of_the_conduction_band_bottom_percent": {"Mo 4d": 74, "O 2p": 19, "B 2p": 3, "Ba 5d": 1, "the rest": 3}, "shares_of_the_highest_filled_state_percent": {"O 2p": 50, "Mo 4d": 45, "Ba 5d": 1, "B 2p": 1, "the rest": 3}, "shares_of_the_lowest_empty_state_percent": {"Mo 4d": 78, "O 2p": 15, "B 2p": 4, "Ba 5d": 1, "the rest": 3}}, "structure": {"cell": {"a": 5.026, "b": 5.113, "c": 6.322, "alpha": 91.62, "beta": 111.6, "gamma": 119.34}, "sites": [["Ba", "1a", 0, 0, 0], ["Mo", "1g", 0, 0.5, 0.5], ["B", "2i", 0.462, 0.2264, 0.6999], ["O", "2i", 0.2284, 0.5505, 0.2912], ["O", "2i", 0.2457, 0.3155, 0.7012], ["O", "2i", 0.3977, 0.9395, 0.7209]], "relaxed_in": "r²SCAN+U (U = 2.7 eV on Mo)", "starting_structure": "a calculated one from the Alexandria database"}, "ground_state": {"method": "r²SCAN+U", "program": "our DFT code", "energy_above_hull_meV_per_atom": 29, "magnetic_order": "antiferromagnetic"}, "notes_on_the_results": {"notes": ["The highest energy at which Ba 5p holds most of the states is −11.43 eV, and the next band begins 3.20 eV above that.", "The remaining notes are on the crystal's structure and ground state.", "The crystal's relaxation began in space group R-3 with 10 atoms in the primitive cell, and didn't keep that symmetry.", "The electrons with a U may settle in several states, and this is the lowest that a search found in this cell."]}, "run_times": {"this_property": ["Our DFT code, r²SCAN+U single point with density of states, 2 runs (20 atoms, 90 k-points, 840-point k-mesh for the density of states, spin-polarised): 71 to 87 s each on 16 vCPUs (AMD EPYC).", "Of these, the runs added for the analysis of the shells (methods run: r²SCAN+U) used 23 vCPU-minutes.", "Of these, the runs added for the analysis of the band edges (methods run: r²SCAN+U) used 19 vCPU-minutes.", "A calculation may also rest on runs that weren't added for it."]}}